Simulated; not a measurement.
{"formula": "Ag3RhF8", "space_group": "C222", "property": "magnetic moments under pressure", "method": {"name": "r²SCAN, from cells of slightly less and more volume with the shape and atoms relaxed, at 0 K", "program": "dft", "known_error": "In our tests of r²SCAN on three strongly magnetic metals, the net moment's fall with pressure was within 12% of the measured one in two of them, but three times too small in YFe₂, and in 29 crystals whose d ln m/d ln V was 1 or more, another meta-GGA found no magnetic order in half, and typically differed by a factor of two in the rest."}, "notes": ["The remaining notes are on the crystal's structure and ground state.", "Without a U, r²SCAN can turn an insulating oxide or halide with moments into a metal.", "r²SCAN can give a metal moments that are too large, or that the real one lacks, and can choose the wrong order."], "caution": "The crystal's structure or ground state is in some doubt; see the notes after the results.", "structure": {"cell": {"a": 5.537, "b": 10.596, "c": 6.777}, "sites": [["Ag", "2a", 0, 0, 0], ["Ag", "4k", 0.25, 0.25, 0.7527], ["Rh", "2d", 0, 0, 0.5], ["F", "4g", 0, 0.1983, 0], ["F", "4h", 0, 0.1849, 0.5], ["F", "8l", 0.2356, 0.0053, 0.7112]], "relaxed_in": "r²SCAN", "starting_structure": "a calculated one from the Alexandria database"}, "values": {"log_moment_slope_with_log_volume": 0.73, "hydrostatic_bulk_modulus_GPa": 27.2}, "ground_state": {"method": "r²SCAN", "program": "dft", "energy_above_hull_meV_per_atom": 42, "magnetic_order": "antiferromagnetic", "kind_of_order_is_decided_in_this_method": false}, "notes_on_the_results": {"notes": ["With 2% less and more volume (steps of 0.02 in ln V), and the shape and atoms relaxed, in the same magnetic order, the pressure changes by +0.58 and −0.50 GPa, which is a bulk modulus of 27.2 GPa. Each 1% of volume changes a by 0.73%, b by 0.26% and c by 0.01%.", "The integral of the spin density's size, which is 0.13 μB per atom, changes by −1.30% when squeezed and by +1.61% when stretched, so d ln m/d ln V is 0.73.", "The remaining notes are on the crystal's structure and ground state.", "The magnetic order is undecided, since the lowest states are too close to rank with confidence.", "In its magnetic order, a distortion strains the crystal by up to 0.9% and shifts atoms by up to 0.05 Å, which is averaged out in the structure that is given."]}, "run_times": {"this_property": ["r²SCAN relaxation in a fixed cell, 9 runs (24 atoms, 256 k-points, spin-polarised): from 86 s (1 step) to 4.8 min (4 steps) on 16 vCPUs (AMD EPYC), summing to 31 min."]}}